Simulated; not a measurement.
{"formula": "YInSi", "space_group": "Cmcm", "property": "plasma frequency and Fermi velocity", "method": {"name": "r²SCAN", "program": "The DFT code and BoltzTraP2 26.3.1", "known_error": "In our tests on 28 metals, its plasma frequencies missed the measured ones by 13% in the median and were mostly too high, most of all in the magnets Fe and FeSn, at 1.7 and 2.6 times the measured."}, "notes": ["BoltzTraP2 interpolated the bands from 643 irreducible k-points. The sums over the Fermi surface are at 300 K, without spin–orbit coupling. The plasma frequency is Drude's, unscreened. All electrons are taken to have one mean free path λ, which isn't calculated. Correlations that make electrons heavier are left out."], "structure": {"cell": {"a": 4.213, "b": 17.087, "c": 3.794}, "sites": [["Y", "4c", 0, 0.0905, 0.25], ["In", "4c", 0, 0.287, 0.25], ["Si", "4c", 0, 0.4563, 0.25]], "relaxed_in": "r²SCAN", "starting_structure": "a calculated one from the Alexandria database"}, "values": {"plasma_frequency_eV": 4.86, "rms_fermi_velocity_1e5_m_per_s": 6.73, "resistivity_times_mean_free_path_1e-16_ohm_m2": 15.1, "lowest_plasma_frequency_eV": 4.38, "highest_plasma_frequency_eV": 5.48, "resistivity_times_mean_free_path_along_best_axis_1e-16_ohm_m2": 11.9, "resistivity_times_mean_free_path_along_worst_axis_1e-16_ohm_m2": 17.8}, "ground_state": {"method": "r²SCAN", "program": "dft", "energy_above_hull_meV_per_atom": 78, "magnetic_order": "none"}, "notes_on_the_results": {"notes": ["The plasma frequency is 5.48 eV along c, 4.64 along a and 4.38 along b, with a root mean square of 4.86. On their own k-mesh, these sums have 0.45 states per eV and atom at the Fermi level.", "The resistivity times λ is 11.9 × 10⁻¹⁶ Ω m² along c, 16.9 along a and 17.8 along b, with a harmonic mean of 15.1."]}, "run_times": {"this_property": ["r²SCAN single point with band energies (6 atoms, 360 k-points, bands at 102 k-points): 19 s on 4 vCPUs (AMD EPYC).", "r²SCAN single point with band energies, 4 runs (6 atoms, 360 k-points): from 5 s (bands at 265 k-points) to 10 s (bands at 643 k-points) on 16 vCPUs (AMD EPYC), summing to 30 s.", "BoltzTraP2, band interpolation and Boltzmann transport, 3 runs (6 atoms, 5 bands): from 8 s (102 irreducible k-points) to 10 s (643 irreducible k-points) on 4 vCPUs (Intel Xeon), summing to 27 s.", "Together these used 11 vCPU-minutes."]}}